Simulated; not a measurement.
{"material": "amorphous SiO₂/largely crystalline HfO₂ with an oxide layer of 75% Sn and 25% Sr", "family": "dipole layers between amorphous silica and largely crystalline hafnia", "design": {"dopant": "Sr", "codopant": "Sn", "share": 75}, "added_cations_1e14_per_cm2": {"Sn": 5.44, "Sr": 1.81}, "method": "Learned potentials made this structure. NEP89 quenched the two films, and PET-MAD relaxed them, and then, with every mass set to 25 u, melted the middle of the stack at 5000 K, held it at 3200 K for 4.5 ps, cooled it to 1400 K in 9 ps and then to 100 K, and relaxed it. r²SCAN at 500 eV (PAW, Γ point, dipole correction) then relaxed it for up to 12 steps, towards 0.12 eV/Å. Atoms tagged 0 stayed where the potentials put them, and those tagged 2 moved as one body. The undoped stacks' and crystalline oxides' values were calculated beforehand in the DFT code, with the same PAW files. A threshold shift is the vacuum step of a blank, which is the same stack with a layer of HfO₂, less this stack's.", "check_against_measurements": "This method missed its check: for six elements, differences between mean shifts were 0.32 V off, where 0.25 was allowed and predicting no change gives 0.44. That supports a large change's direction, and not its size. The other quantities are unchecked. No measured shift was compared for Sn. Measured with Sr alone, in other stacks: the most negative of five caps of unknown dose (Kirsch et al., Applied Physics Letters, 2008), whose shifts were 0.25 to 0.6 V in size (Sivasubramani et al., VLSI Symposium 2007).", "limits": "There is no silicon channel, gate metal or fixed charge, and the layer was put at the interface by hand. The potentials have no explicit long-range electrostatics. PET-MAD's energies favour large dipoles more than r²SCAN's do, so it probably exaggerates differences between layers. The slab's free faces can set its gap. The melt's height is fixed by an assumed volume for each oxide, which the added thickness mostly repeats.", "note": "This is one small glass. Its step scatters from glass to glass by 0.6 to 1.2 V, depending on the layer, so only the mean of many is a prediction. A state's shares are as the DFT code divides it among the atoms, and another division would give other shares.", "zero_of_the_shifts": "The blank only adds HfO₂ to HfO₂, which should shift nothing, yet its vacuum step lies 0.26 ± 0.05 V from that of the stack with no layer, for an unknown cause. So the zero of these shifts is unsure by about that much, and those from the blank were mostly more negative than the measured ones.", "threshold_shift_of_all_cells_V": {"mean": -0.288, "standard_error": 0.073, "cells": 123, "mean_from_the_stack_with_no_layer": -0.022}, "r2SCAN": {"vacuum_step_hafnia_less_silica_eV": -0.677, "slab_gap_eV": 2.739, "highest_filled_state_shares": {"Si": 0.04, "O": 0.92, "Hf": 0.0, "Sn": 0.02, "Sr": 0.01}, "lowest_empty_state_shares": {"Si": 0.03, "O": 0.57, "Hf": 0.03, "Sn": 0.36, "Sr": 0.01}, "threshold_shift_V": -1.298, "largest_force_left_eV_per_angstrom": 1.487, "dopants": {"Sn": {"effective_coordination_number": 4.63, "oxygen_bond_angstrom": 2.04, "share_of_its_oxygens_on_Si": 0.48, "share_of_its_oxygens_on_Hf": 0.52}, "Sr": {"effective_coordination_number": 4.83, "oxygen_bond_angstrom": 2.479, "share_of_its_oxygens_on_Si": 0.73, "share_of_its_oxygens_on_Hf": 0.36}}, "Si_O_Si_bridges": 39, "oxygens_on_one_Si": 18, "O_O_bonds": 1}, "structure_from_the_learned_potentials": {"cell_angstrom": [10.5, 10.5, 29.0], "elements": "Si Si O O O Si O Si Si O O Si O O Si O O O O O O Si O O Si Si Si Si O O O Si O O O O Si O Si O O O O O Si O O O Si O O Si O Si O O Si O O O Si O Si O O O O O Si O Si O O O O Hf O Hf O Hf O O Hf O Hf Hf O O Hf O O O Hf O Hf O Hf O O O Hf O Hf O Hf Hf O Hf O O O O O O O O O O O O Hf O O O O Hf Hf O O Hf O O O Hf Hf Hf O Hf O O Hf O O O Sn Sn O O O O O O O O O O Sr O Sn Sn Sr Sn Sn O O O", "tags": "0110110001000111101101101011110110011101111111001001001110100000110001002121111122221222211212122111112211122121112121212212121212222122211122111111111111111111111111", "positions_angstrom": [[5.265, 9.789, 6.108], [7.538, 5.766, 9.112], [4.131, 3.719, 12.397], [4.364, 3.748, 6.513], [8.543, 5.197, 10.229], [1.962, 3.399, 14.893], [2.082, 4.79, 7.164], [4.171, 7.804, 8.122], [0.012, 1.104, 6.835], [5.153, 5.229, 17.894], [4.382, 6.175, 7.841], [0.307, 8.926, 5.844], [2.952, 1.602, 7.318], [9.549, 1.734, 12.863], [9.28, 8.139, 11.509], [6.135, 2.81, 10.913], [5.915, 5.573, 11.996], [5.263, 8.869, 7.486], [8.938, 2.497, 9.609], [3.618, 9.681, 14.397], [6.665, 4.502, 8.634], [3.96, 7.916, 11.252], [1.768, 2.907, 9.068], [0.81, 10.486, 5.947], [9.695, 5.525, 16.563], [8.231, 9.89, 6.081], [3.864, 8.865, 15.809], [6.547, 6.962, 11.464], [3.805, 10.14, 18.583], [2.782, 2.023, 14.543], [0.596, 0.721, 8.334], [4.425, 5.051, 11.543], [0.731, 3.541, 13.831], [3.448, 6.298, 5.473], [4.139, 8.991, 5.182], [0.056, 7.409, 12.127], [5.226, 2.473, 12.267], [3.464, 6.391, 11.643], [2.056, 1.378, 8.651], [4.299, 7.308, 15.487], [9.282, 8.284, 9.781], [8.932, 6.943, 16.83], [6.609, 6.886, 9.839], [6.139, 2.345, 13.556], [9.526, 3.909, 9.983], [4.369, 1.108, 11.877], [1.498, 8.148, 5.053], [10.365, 4.466, 8.64], [9.857, 3.352, 12.989], [6.758, 9.815, 5.422], [2.825, 8.132, 7.263], [5.694, 3.531, 9.526], [8.307, 6.558, 7.933], [2.994, 7.885, 5.656], [3.954, 8.052, 9.653], [2.678, 0.542, 9.871], [3.041, 0.294, 11.465], [8.932, 0.849, 6.472], [0.136, 5.797, 15.285], [9.318, 9.075, 5.155], [3.603, 5.219, 6.733], [0.397, 2.699, 6.725], [4.455, 2.186, 7.12], [5.073, 0.924, 6.283], [1.731, 0.663, 12.326], [10.286, 3.782, 11.448], [5.297, 2.321, 8.519], [10.45, 8.149, 7.262], [1.056, 3.74, 7.834], [5.462, 8.113, 11.826], [9.045, 8.014, 8.092], [8.076, 9.159, 7.514], [2.058, 5.681, 23.887], [5.7, 1.866, 19.928], [9.053, 5.681, 23.884], [9.096, 8.39, 18.491], [10.421, 4.939, 17.997], [3.747, 5.927, 19.576], [5.98, 5.082, 15.202], [7.422, 0.664, 19.834], [9.046, 2.871, 23.944], [2.052, 0.43, 23.893], [0.304, 1.722, 23.522], [0.308, 0.469, 21.938], [9.075, 3.335, 18.644], [9.06, 9.56, 22.424], [9.058, 0.432, 23.895], [0.304, 3.195, 22.135], [3.805, 6.97, 23.52], [1.51, 3.198, 16.396], [9.385, 4.45, 20.324], [5.555, 8.12, 23.947], [7.053, 6.096, 19.833], [5.551, 0.43, 23.88], [2.037, 8.706, 18.596], [7.313, 0.463, 21.937], [2.056, 4.308, 22.416], [7.532, 1.971, 18.136], [1.982, 4.586, 20.146], [1.982, 1.918, 19.998], [5.784, 3.29, 18.416], [7.342, 10.0, 18.085], [9.051, 4.306, 22.418], [7.291, 5.717, 21.938], [0.366, 6.011, 19.816], [5.41, 8.712, 18.702], [8.983, 6.988, 19.954], [5.548, 4.31, 22.42], [2.058, 2.873, 23.944], [7.061, 7.555, 18.337], [2.055, 8.123, 23.946], [0.412, 7.474, 18.36], [1.938, 9.867, 20.314], [5.284, 9.458, 16.496], [7.31, 8.441, 22.135], [8.177, 1.639, 15.315], [5.55, 5.678, 23.898], [8.913, 9.683, 20.264], [3.793, 0.461, 21.932], [7.647, 9.695, 15.063], [5.556, 9.552, 22.417], [5.548, 2.871, 23.944], [3.798, 7.593, 18.247], [3.806, 8.437, 22.127], [2.438, 9.08, 16.542], [3.8, 1.721, 23.514], [1.921, 3.383, 18.336], [3.802, 3.185, 22.119], [3.805, 2.636, 18.413], [7.304, 6.97, 23.522], [0.308, 8.441, 22.125], [0.31, 5.718, 21.933], [7.298, 3.191, 22.125], [3.787, 1.05, 19.892], [0.308, 6.974, 23.516], [2.057, 9.559, 22.418], [3.81, 5.714, 21.936], [6.822, 0.615, 16.451], [7.409, 4.521, 18.691], [5.358, 7.169, 20.141], [7.301, 1.724, 23.516], [9.06, 8.121, 23.947], [2.929, 4.716, 14.764], [5.41, 4.573, 20.288], [8.979, 0.207, 14.008], [1.121, 6.932, 13.921], [5.728, 9.84, 20.332], [3.108, 9.181, 11.708], [0.219, 10.074, 14.738], [7.96, 7.338, 12.084], [2.731, 5.218, 17.767], [0.211, 2.222, 18.313], [4.468, 4.526, 9.991], [2.127, 7.136, 20.075], [9.089, 9.654, 12.131], [8.675, 4.226, 16.4], [6.908, 7.377, 15.548], [0.16, 9.898, 18.334], [1.986, 0.268, 14.331], [7.196, 3.48, 14.97], [10.071, 0.816, 10.697], [4.13, 5.414, 16.188], [0.306, 0.751, 19.825], [8.561, 4.091, 13.581], [5.874, 2.465, 16.408], [9.064, 1.814, 20.175]]}, "structure_after_r2SCAN": {"cell_angstrom": [10.5, 10.5, 29.0], "elements": "Si Si O O O Si O Si Si O O Si O O Si O O O O O O Si O O Si Si Si Si O O O Si O O O O Si O Si O O O O O Si O O O Si O O Si O Si O O Si O O O Si O Si O O O O O Si O Si O O O O Hf O Hf O Hf O O Hf O Hf Hf O O Hf O O O Hf O Hf O Hf O O O Hf O Hf O Hf Hf O Hf O O O O O O O O O O O O Hf O O O O Hf Hf O O Hf O O O Hf Hf Hf O Hf O O Hf O O O Sn Sn O O O O O O O O O O Sr O Sn Sn Sr Sn Sn O O O", "tags": "0110110001000111101101101011110110011101111111001001001110100000110001002121111122221222211212122111112211122121112121212212121212222122211122111111111111111111111111", "positions_angstrom": [[5.265, 9.789, 6.108], [7.515, 5.782, 9.096], [4.138, 3.701, 12.363], [4.364, 3.748, 6.513], [8.52, 5.228, 10.216], [1.767, 3.52, 14.802], [2.082, 4.79, 7.164], [4.171, 7.804, 8.122], [0.012, 1.104, 6.835], [4.568, 5.35, 17.497], [4.382, 6.175, 7.841], [0.307, 8.926, 5.844], [2.952, 1.602, 7.318], [9.354, 1.822, 12.677], [9.174, 8.189, 11.446], [6.134, 2.816, 10.893], [5.853, 5.589, 11.926], [5.263, 8.869, 7.486], [8.882, 2.521, 9.568], [3.605, 9.912, 14.154], [6.665, 4.502, 8.634], [3.863, 7.919, 11.231], [1.765, 2.905, 9.065], [0.81, 10.486, 5.947], [9.574, 5.792, 16.28], [8.231, 9.89, 6.081], [3.794, 9.029, 15.504], [6.468, 6.992, 11.409], [3.602, 10.377, 18.232], [2.522, 2.06, 14.877], [0.596, 0.721, 8.334], [4.368, 5.037, 11.481], [0.558, 3.484, 13.755], [3.448, 6.298, 5.473], [4.139, 8.991, 5.182], [-0.039, 7.434, 11.997], [5.212, 2.446, 12.208], [3.403, 6.376, 11.611], [2.056, 1.378, 8.651], [4.22, 7.472, 15.155], [9.23, 8.321, 9.757], [8.804, 7.216, 16.517], [6.573, 6.915, 9.794], [6.137, 2.278, 13.499], [9.484, 3.929, 9.926], [4.345, 1.095, 11.849], [1.498, 8.148, 5.053], [10.365, 4.466, 8.64], [9.75, 3.411, 12.833], [6.758, 9.815, 5.422], [2.825, 8.132, 7.263], [5.69, 3.532, 9.506], [8.307, 6.558, 7.933], [2.994, 7.885, 5.656], [3.889, 8.077, 9.641], [2.628, 0.551, 9.899], [2.984, 0.298, 11.494], [8.932, 0.849, 6.472], [-0.009, 6.022, 14.986], [9.318, 9.075, 5.155], [3.603, 5.219, 6.733], [0.397, 2.699, 6.725], [4.455, 2.186, 7.12], [5.073, 0.924, 6.283], [1.698, 0.744, 12.367], [10.288, 3.827, 11.358], [5.297, 2.321, 8.519], [10.45, 8.149, 7.262], [1.056, 3.74, 7.834], [5.372, 8.124, 11.798], [9.045, 8.014, 8.092], [8.076, 9.159, 7.514], [1.812, 5.962, 23.599], [5.436, 2.099, 19.711], [8.808, 5.962, 23.596], [8.91, 8.704, 18.167], [10.231, 5.28, 17.777], [3.573, 6.318, 19.488], [5.997, 5.275, 14.873], [7.191, 0.956, 19.577], [8.801, 3.153, 23.655], [1.807, 0.712, 23.605], [0.059, 2.004, 23.233], [0.063, 0.75, 21.65], [8.787, 3.662, 18.333], [8.815, 9.841, 22.136], [8.813, 0.713, 23.607], [0.058, 3.476, 21.847], [3.56, 7.252, 23.232], [1.298, 3.844, 16.266], [8.888, 4.867, 19.983], [5.31, 8.402, 23.659], [6.979, 6.319, 19.544], [5.306, 0.712, 23.592], [1.853, 9.01, 18.325], [7.068, 0.745, 21.649], [1.811, 4.59, 22.128], [7.258, 2.295, 17.941], [1.768, 4.909, 19.787], [1.721, 2.149, 19.738], [5.501, 3.476, 18.221], [7.15, 10.292, 17.796], [8.805, 4.587, 22.13], [7.046, 5.998, 21.649], [0.123, 6.362, 19.549], [5.247, 8.942, 18.417], [8.809, 7.373, 19.668], [5.303, 4.592, 22.132], [1.812, 3.154, 23.656], [6.895, 7.794, 18.035], [1.81, 8.404, 23.657], [0.239, 7.78, 18.066], [1.756, 10.153, 20.011], [5.153, 9.588, 16.265], [7.064, 8.722, 21.847], [8.158, 1.794, 15.264], [5.305, 5.96, 23.61], [8.739, 10.02, 19.942], [3.548, 0.743, 21.644], [7.355, 9.953, 14.771], [5.311, 9.833, 22.128], [5.303, 3.152, 23.656], [3.595, 7.838, 18.025], [3.561, 8.718, 21.839], [2.305, 9.294, 16.159], [3.555, 2.003, 23.225], [1.707, 3.588, 18.174], [3.557, 3.466, 21.831], [3.556, 2.781, 18.142], [7.059, 7.251, 23.233], [0.063, 8.722, 21.837], [0.064, 5.999, 21.644], [7.053, 3.472, 21.837], [3.532, 1.225, 19.61], [0.063, 7.256, 23.227], [1.812, 9.84, 22.13], [3.564, 5.995, 21.648], [6.591, 0.854, 16.149], [6.99, 4.899, 18.151], [5.25, 7.413, 19.875], [7.056, 2.006, 23.228], [8.815, 8.402, 23.659], [2.766, 4.761, 14.332], [5.167, 4.833, 19.952], [8.845, 0.342, 13.85], [0.954, 7.317, 13.794], [5.49, 10.102, 20.021], [2.99, 9.171, 11.692], [0.029, 10.101, 14.581], [7.861, 7.398, 12.07], [3.098, 5.34, 17.39], [-0.052, 2.57, 18.061], [4.431, 4.499, 9.945], [1.894, 7.449, 19.835], [8.99, 9.698, 12.064], [8.581, 4.455, 16.163], [6.86, 7.621, 15.181], [-0.005, 10.21, 18.016], [1.846, 0.3, 14.372], [7.171, 3.598, 14.768], [10.035, 0.822, 10.605], [4.111, 5.528, 15.451], [0.014, 1.028, 19.553], [8.461, 4.205, 13.371], [5.691, 2.741, 16.135], [8.815, 2.147, 19.901]]}, "run_times": ["melt and quench of 2 cells with the learned potential PET-MAD, 64 runs (166 atoms): 2,169 to 5,450 s each on 4 vCPUs (AMD EPYC, Intel Xeon).", "r²SCAN relaxation, 127 runs (166 atoms): 110 to 1,096 s each on 16 vCPUs (AMD EPYC, Intel Xeon).", "HSE06 single point, 4 runs (166 atoms): 696 to 1,161 s each on 16 vCPUs (Intel Xeon)."]}